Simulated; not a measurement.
{"formula": "YAlO3", "space_group": "Pnma", "property": "dielectric response", "method": {"name": "r²SCAN perturbation theory, at 0 K", "program": "dft", "known_error": "In our tests against measurements, in r²SCAN, electronic permittivities of main-group and closed-shell compounds were typically 4% too high (65 crystals), and static ones under 20 were 4% off (85, mostly measured at room temperature)."}, "notes": ["The indices and the reflectance, at normal incidence, hold well below the gap and above the vibrations, and the polarisability is by Clausius and Mossotti's relation. A single permittivity is a mean over directions, and the single index and the reflectance follow from the mean electronic permittivity. The principal indices are listed lowest first, and the birefringence is their spread.", "Tensors have x along a and y in the plane of a and b, and a Born tensor is that of the atom at its site's listed position, with a row for each direction of the field. An element's sites are numbered in the structure's order.", "The listed frequencies are harmonic, at Γ and transverse, with each degenerate set given once. Stability away from Γ wasn't calculated.", "The remaining notes are on the crystal's structure and ground state.", "The gap in r²SCAN is typically 20 to 30% too narrow, by our tests."], "values": {"static_permittivity": 16.8, "electronic_permittivity": 3.84, "ionic_permittivity": 12.9, "refractive_index": 1.96, "principal_refractive_indices": [1.944, 1.963, 1.976], "birefringence": 0.032, "reflectance_below_the_gap": 0.105, "electronic_polarisability_Å3_per_formula_unit": 5.91, "static_permittivity_tensor": [[16.2, 0, 0], [0, 16.5, 0], [0, 0, 17.6]], "electronic_permittivity_tensor": [[3.85, 0, 0], [0, 3.78, 0], [0, 0, 3.9]], "born_charges_e": [{"site": "Y", "mean": 3.87, "tensor": [[3.87, 0, -0.03], [0, 3.73, 0], [0.18, 0, 4.01]]}, {"site": "Al", "mean": 2.97, "tensor": [[2.97, -0.09, 0.2], [0.01, 2.97, 0.19], [0, -0.07, 2.95]]}, {"site": "O1", "mean": -2.29, "tensor": [[-2.15, 0, -0.2], [0, -2.33, 0], [-0.31, 0, -2.37]]}, {"site": "O2", "mean": -2.27, "tensor": [[-2.35, 0.05, 0.07], [0.08, -2.18, -0.11], [0.03, -0.13, -2.29]]}], "infrared_active_frequencies_cm-1": [164, 170, 224, 234, 252, 265, 343, 365, 381, 394, 425, 433, 437, 442, 446, 478, 486, 502, 560, 578, 607, 630, 652, 659, 674], "permittivity_that_each_adds": [0.22, 0.18, 2.73, 2.77, 2.21, 0.05, 0.08, 0.05, 0.1, 0.13, 0.14, 0.01, 0.85, 1.28, 1.18, 0.4, 0.17, 0.14, 0.03, 0.01, 0.0, 0.05, 0.09, 0.04, 0.0], "other_optical_frequencies_cm-1": [130, 147, 155, 191, 192, 212, 233, 245, 257, 273, 283, 343, 353, 366, 393, 401, 407, 416, 441, 462, 468, 469, 490, 533, 538, 548, 585, 613, 632, 680, 704, 737], "highest_polar_longitudinal_frequency_cm-1": 762}, "measured": ["Measured: electronic permittivity 3.625 (orthorhombic distorted perovskite (Pbnm), single crystal, along b, 300 K, spectroscopic ellipsometry).", "Measured: electronic permittivity 3.677 (orthorhombic distorted perovskite (Pbnm), single crystal, along a, 300 K, spectroscopic ellipsometry).", "Measured: refractive index 1.97 (mean index).", "Measured: refractive index 1.95 (298 K, Ce-activated).", "Measured: refractive index 1.938 (at 589 nm).", "Measured: size of the birefringence 0.017 (single crystal, at 589 nm).", "Measured: static permittivity 16 (orthorhombic, at 1 MHz).", "Measured: static permittivity 16 (298 K)."], "structure": {"cell": {"a": 5.326, "b": 7.378, "c": 5.18}, "sites": [["Y", "4c", 0.0528, 0.25, 0.4879], ["Al", "4a", 0, 0, 0], ["O", "4c", 0.4783, 0.25, 0.584], ["O", "8d", 0.2066, 0.5443, 0.7063]], "relaxed_in": "r²SCAN", "starting_structure": "a calculated one from the Materials Project"}, "ground_state": {"method": "r²SCAN", "program": "dft", "energy_above_hull_meV_per_atom": 0, "magnetic_order": "none"}, "notes_on_the_results": {"notes": ["Of the 12.9 that the ions add to the mean permittivity, 2.77 comes from the vibration at 234 cm⁻¹ (kinetic energy 45% O, 42% Y and 13% Al), 2.73 from that at 224 cm⁻¹ (53% O, 37% Y and 10% Al) and 2.21 from that at 252 cm⁻¹ (46% Y, 39% O and 15% Al). The lowest vibration that adds 0.1 or more is at 164 cm⁻¹ (83% Y and 12% Al), and adds 0.22. The polar vibrations' mean frequency, weighted by what each adds and taken over inverse squares, is 269 cm⁻¹.", "The lowest optical vibration's kinetic energy is 89% Y, and the highest one's 100% O.", "The structure's symmetry forbids piezoelectricity."]}, "run_times": {"this_property": ["r²SCAN DFPT Γ-point phonons, permittivity and Born charges with their ground state (20 atoms, 54 k-points): 2.6 min on 16 vCPUs (AMD EPYC)."]}}